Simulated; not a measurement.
{"formula": "Ni3Sb4O6F6", "space_group": "I-43m", "property": "effective masses", "method": {"name": "r²SCAN+U without spin–orbit coupling or phonons, as the bare bands' conductivity masses, averaged over each edge's carriers at 300 K", "program": "The DFT code and BoltzTraP2 26.3.1"}, "notes": ["The distance to the next band is the least at one k-point, among the states within 0.1 eV of the edge.", "Spin–orbit coupling on its heavy atoms can change the masses markedly.", "The moments are held in their order, which a real crystal may have lost at 300 K. Another order, even of nearly the same energy, can halve or double a heavy mass.", "These masses can depend strongly on the U, and with the same U two codes differed by a quarter in one of our tests. Real carriers in such a crystal may hop as small polarons, which are left out.", "The remaining notes are on the crystal's structure and ground state.", "In our tests on oxides of divalent Mn or Ni, the gap in r²SCAN with a U was mostly too narrow, by up to 1.8 eV.", "r²SCAN+U can choose the wrong magnetic order, or give one to a crystal that really has none."], "caution": "Some of these results are doubtful; see the notes after them.", "structure": {"cell": {"a": 8.103}, "sites": [["Ni", "6b", 0, 0.5, 0.5], ["Sb", "8c", 0.1622, 0.1622, 0.1622], ["O", "12e", 0.251, 0, 0], ["F", "12d", 0.25, 0.5, 0]], "relaxed_in": "r²SCAN+U (U = 2.4 eV on Ni)", "starting_structure": "a measured one from the Crystallography Open Database"}, "values": {"electron_mass_mₑ": 0.55, "electron_density_of_states_mass_mₑ": 0.86, "effective_density_of_conduction_states_at_300_K_per_cm3": 2e+19, "distance_to_the_next_conduction_band_of_its_spin_eV": 0.0, "hole_mass_mₑ": 12, "hole_density_of_states_mass_mₑ": 17, "effective_density_of_valence_states_at_300_K_per_cm3": 1.7e+21, "distance_to_the_next_valence_band_of_its_spin_eV": 0.0}, "ground_state": {"method": "r²SCAN+U", "program": "dft", "energy_above_hull_meV_per_atom": 0, "magnetic_order": "antiferromagnetic"}, "notes_on_the_results": {"notes": ["Two bands of one spin meet at the conduction bottom.", "The magnetic cell is twice as large as the crystal's primitive cell. That folds the bands, so the next band can be the same one, brought from another wavevector."], "on_the_method": {"known_error": "We have no test on magnets or on bands as narrow as its holes', whose masses depend strongly on the functional and the U, and whose real carriers often hop as small polarons."}}, "run_times": {"this_property": ["r²SCAN+U single point with band energies, 8 runs (38 atoms, 5×5×5 k-mesh, spin-polarised): from 30 s (bands at 1 k-point) to 5.5 min (bands at 160 k-points) on 16 vCPUs (AMD EPYC), summing to 25 min.", "BoltzTraP2, band interpolation and Boltzmann transport (38 atoms, 32 bands, 87 irreducible k-points): 6 s on 4 vCPUs (AMD EPYC).", "Together these used 6.6 vCPU-hours."]}}